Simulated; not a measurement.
{"formula": "SrTb2S4", "space_group": "Pnma", "property": "band gap under pressure", "method": {"name": "r²SCAN, from cells of slightly less and more volume with the shape and atoms relaxed, at 0 K", "program": "our DFT code", "known_error": "In our tests of r²SCAN on nine mostly stiff crystals without moments, the gap's dE/d ln V was on average 1.0 eV from the measured one and its dE/dP 7 meV per GPa, though a soft crystal's error per GPa can be many times that; none of those tests used our PAW files with 4f in the core."}, "notes": ["With 4f held in the core, the band edges are those of the other electrons, and the real crystal may have a 4f level between them.", "The remaining notes are on the crystal's structure and ground state.", "Tb is calculated as trivalent, with its 4f electrons held in the core, so their moment and levels are left out. Its PAW file is pslibrary's, regenerated with an added f projector that was set by agreement with VASP.", "The gap in r²SCAN is usually too narrow, but the 4f levels that are left out, above all Pr's and Tb's, can really lie inside a wide gap, and make the real one narrower still."], "values": {"gap_slope_with_pressure_meV_per_GPa": -55.0, "gap_slope_with_log_volume_eV": 3.29, "least_direct_gap_slope_with_log_volume_eV": 3.29, "hydrostatic_bulk_modulus_GPa": 59.7}, "structure": {"cell": {"a": 12.038, "b": 4.007, "c": 14.391}, "sites": [["Sr", "4c", 0.2428, 0.25, 0.1614], ["Tb", "4c", 0.0691, 0.25, 0.39], ["Tb", "4c", 0.0807, 0.25, 0.8988], ["S", "4c", 0.0852, 0.25, 0.579], ["S", "4c", 0.2922, 0.25, 0.8242], ["S", "4c", 0.3692, 0.25, 0.5268], ["S", "4c", 0.478, 0.25, 0.284]], "relaxed_in": "r²SCAN", "starting_structure": "a calculated one from the Materials Project"}, "ground_state": {"method": "r²SCAN", "program": "our DFT code", "energy_above_hull_meV_per_atom": 0, "band_gap_eV": 2.16, "magnetic_order_without_4f_moments": "none"}, "notes_on_the_results": {"notes": ["With 2% less and more volume (steps of 0.02 in ln V), and the shape and atoms relaxed, the pressure changes by +1.21 and −1.18 GPa, which is a bulk modulus of 59.7 GPa. Each 1% of volume changes a by 0.52%, b by 0.22% and c by 0.25%.", "The r²SCAN gap changes by −69 meV when squeezed and by +63 meV when stretched, so dE/d ln V is 3.29 eV and dE/dP is −55.0 meV per GPa.", "The gap stays direct, so the least direct gap has nearly the same slope."]}, "run_times": {"this_property": ["Our DFT code, r²SCAN relaxation in a fixed cell, 8 runs (28 atoms, 81 k-points): from 25 s (3 steps) to 56 s (5 steps) on 16 vCPUs (AMD EPYC), summing to 5.3 min.", "Our DFT code, r²SCAN single point with band energies, 3 runs (28 atoms, 12 k-points): from 10 s (bands at 14 k-points) to 17 s (bands at 21 k-points) on 16 vCPUs (AMD EPYC), summing to 40 s.", "Together these used 96 vCPU-minutes."]}}